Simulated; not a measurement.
{"film": "amorphous InGaZnO₄ of low density (5.24 g/cm³)", "defect": "an oxygen vacancy", "method": "Plane-wave PAW DFT in VASP 6.6.1, with the potentials In_d, Ga_d_GW, Zn, O and H, at 450 eV, in a periodic amorphous cell of about 72 metal atoms, made self-consistent at the one k-point (¼, ¼, ¼). Each run begins with a rough one in PBEsol, which in a charged cell gives a BRMIX warning, as it starts from neutral atoms. Every run is a single point at a structure that r²SCAN relaxed in our DFT code, in a cell that a learned potential had quenched. A defect's structure is a minimum from a search about one site. It needn't be the lowest there, nor its charge the stable one. The cell has one defect for about 100 O, and a uniform background cancels any charge. Its O are matched to the perfect film's by the least movement, which also names any vacant site, and a distance from the defect is from the nearest of that site and its H. r²SCAN and LAK are meta-GGAs, and HSE06 is a screened hybrid. A quadrupole coupling, as NMR sees it, is C_Q = eQV_zz/h, where V_zz is the largest principal value in size of the electric field gradient at the nucleus, with the atoms at rest and no spin. η is that tensor's asymmetry, from 0 to 1, and near 1 the sign of C_Q means little. Q is 2.85783 for ²H, −25.58 for ¹⁷O, 772 for ¹¹⁵In, 107 for ⁷¹Ga and 122 for ⁶⁷Zn, in mb (Pyykkö, Mol. Phys. 116, 1328, 2018), the last good to 8%. The cores are frozen, so their polarisation is left out. The atoms described are any H, any hydroxyl's O, the nearest metal to any H on metal and, where electrons are trapped, the nearby metal or pair of metals whose spheres gain most s electrons in r²SCAN. Beside an H, those must also match the metals that hold the electrons in our DFT code. If that leaves no O or no metal, the most changed one is added, which is that within 4 Å whose 1s level the defect moves most, up or down. In, Ga and Zn count as bonded to O within 2.65, 2.35 and 2.5 Å, and to H within 2.45, 2.2 and 2.25, and H to O within 1.3.", "film's_making": "The film is modelled by 8 cubic, periodic and stoichiometric cells of 168 atoms, with no surface and no hydrogen of their own. A learned potential cooled each from a melt, at 10 K/ps from 1,900 to 700 K, in a swollen box that it then released, which left it less dense, with wider voids. r²SCAN relaxed the cells to zero pressure, though a cube keeps a shear stress of about 1 GPa, and aged them: it put a vacancy (neutral, and +2) or a proton at each O, or a hydride beside each metal atom, relaxed, undid that and relaxed again, and kept any form that was over 0.04 eV lower with no O–O or metal–metal bond. A wider search can still find lower ones. A sputtered or ALD film isn't made so, and its structure may differ.", "known_errors": "Against PySCF's r²SCAN with all electrons in 11 small molecules, the gradients at In, Ga and Zn were on average 10 to 12% too small with the usual potentials, and 2 to 4% with semicore ones, which free the next s and p shells. With either they were about 4% too small at O, and 3% too large at H. In four cells of amorphous InGaZnO₄, semicore potentials raised In's by 10%, Ga's by 9% and Zn's by 4%. No value here is corrected for that. In five defects' cells with the usual potentials, a cutoff of 600 eV or four k-points moved an element's in r²SCAN by under 1% on average. No larger cell was tried, and no second code has repeated a film.", "lab_check": "Against seven measured couplings of Zn, Ga and O in crystalline oxides and hydroxides, r²SCAN's median miss was 20%, which misses our bar of 15%, LAK's 20% and HSE06's 18%. r²SCAN's were 20 to 26% too small at three Ga, 43% at the one Zn, and up to 17% too large at three O. With semicore potentials, which we tried afterwards, its median miss was 18%. We found none at In or H, or in a film.", "series": "Quadrupole couplings: oxygen vacancies in amorphous InGaZnO₄ of low density (5.24 g/cm³)", "cell": {"name": "cell 2, site 87", "atoms_with_no_defect": "In24 Ga24 Zn24 O96", "side_Å": 13.11, "film's_density_g/cm³": 5.24}, "charge": "0", "metals_about_the_vacant_site_in_the_perfect_film": "In2Zn", "atoms_within_4_Å_of_the_defect_or_described_below,_by_their_numbers_in_this_cell,_xyz_in_Å": "the vacant site: 0.00 0.00 0.00; In 1: -1.49 -0.28 0.64; In 0: 0.57 1.65 -0.12; Zn 63: -0.06 -1.05 -1.98; O 102: -1.33 -1.98 -0.78; O 140: 1.45 0.25 -2.28; O 81: -1.30 0.43 -2.56; O 132: -0.61 -0.39 2.90; O 101: 1.93 -0.18 2.27; O 124: -1.19 2.91 -0.64; Ga 28: 0.89 -1.63 2.63; Zn 64: 0.67 1.15 2.98; O 104: 0.79 -2.91 1.37; O 127: 0.99 2.66 1.71; O 164: 3.04 1.61 -0.10; O 77: -3.09 1.19 1.25; O 122: 1.24 2.81 -1.85; O 158: -2.46 -1.82 1.85; Zn 51: -0.52 -3.55 0.08; Zn 50: -2.45 1.94 -2.11; Ga 24: 2.96 1.32 -1.95; In 14: 0.26 1.66 -3.43", "nuclei": [{"nucleus": "¹⁷O of atom 102", "is": "the most changed O within 4 Å", "neighbours_(and_how_many_O_each_metal_has)": "Zn at 1.96 Å (4 O), Zn at 1.98 Å (4 O), In at 2.19 Å (6 O), In at 2.22 Å (4 O)", "from_the_defect_Å": 2.51, "in_the_perfect_film": "Zn at 1.93 Å (4 O), In at 2.10 Å (6 O), Zn at 2.11 Å (5 O), In at 2.16 Å (5 O)", "moved_from_there_Å": 0.22, "in_the_perfect_film_in_r²SCAN": {"C_Q_MHz": 2.24, "η": 0.68}, "C_Q_MHz": {"r²SCAN": -2.03, "LAK": -1.92, "HSE06": -2.09}, "η": {"r²SCAN": 0.69, "LAK": 0.71, "HSE06": 0.69}}, {"nucleus": "¹¹⁵In of atom 1", "is": "a metal with a share of the trapped electrons", "neighbours": "O at 2.19, 2.22, 2.25 and 2.42 Å; nearest metal In at 2.93 Å", "from_the_defect_Å": 1.65, "in_the_perfect_film": "O at 2.05, 2.13, 2.16, 2.19 and 2.30 Å; nearest metal Zn at 2.99 Å", "moved_from_there_Å": 0.54, "s_electrons_gained_in_r²SCAN": 0.14, "in_the_perfect_film_in_r²SCAN": {"C_Q_MHz": 254, "η": 0.73}, "C_Q_MHz": {"r²SCAN": 315, "LAK": 319, "HSE06": 330}, "η": {"r²SCAN": 0.81, "LAK": 0.87, "HSE06": 0.82}}, {"nucleus": "¹¹⁵In of atom 0", "is": "a metal with a share of the trapped electrons", "neighbours": "O at 2.14, 2.18, 2.22 and 2.47 Å; nearest metal In at 2.93 Å", "from_the_defect_Å": 1.75, "in_the_perfect_film": "O at 2.04, 2.08, 2.13, 2.19 and 2.28 Å; nearest metal Ga at 3.04 Å", "moved_from_there_Å": 0.3, "s_electrons_gained_in_r²SCAN": 0.08, "in_the_perfect_film_in_r²SCAN": {"C_Q_MHz": 152, "η": 0.72}, "C_Q_MHz": {"r²SCAN": -184, "LAK": -196, "HSE06": -197}, "η": {"r²SCAN": 0.83, "LAK": 0.79, "HSE06": 0.83}}], "other_atoms_within_4_Å": {"columns": "the atom (and its neighbours), its distance from the defect in Å, C_Q in MHz in the perfect film in r²SCAN, the same here in r²SCAN, LAK and HSE06, and η here in r²SCAN", "rows": ["Zn 63 (4 O, was 5 O) 2.24 -20.2 25.4 26.0 25.6 0.23", "O 140 (InGaZn, was InGaZn2) 2.72 -3.64 4.50 4.31 4.61 0.80", "O 81 (In2Zn2) 2.90 -1.87 -1.67 -1.61 -1.61 0.52", "O 132 (InGa2Zn, was Ga2Zn) 2.99 4.46 3.25 3.12 3.30 0.60", "O 101 (Ga2Zn) 2.99 4.34 3.67 3.45 3.78 0.81", "O 124 (In3Zn) 3.21 2.23 2.22 2.02 2.36 0.68", "Ga 28 (4 O) 3.22 20.5 26.0 26.1 26.9 0.56", "Zn 64 (4 O) 3.26 26.1 27.0 27.5 27.2 0.58", "O 104 (Ga2Zn) 3.31 5.00 4.85 4.47 5.06 0.85", "O 127 (In2Zn2) 3.32 -3.46 -3.59 -3.32 -3.86 0.78", "O 164 (InGa2Zn) 3.44 4.67 4.00 3.64 4.21 0.47", "O 77 (In2Zn2) 3.54 -2.09 -1.87 -1.78 -1.98 0.31", "O 122 (In3Ga, was In3) 3.58 1.96 1.96 1.74 2.06 0.30", "O 158 (InGa2) 3.58 3.73 3.83 3.50 4.04 0.29", "Zn 51 (4 O) 3.59 25.6 24.4 25.0 24.8 0.40", "Zn 50 (5 O) 3.76 -30.7 -29.6 -30.0 -31.0 0.24", "Ga 24 (5 O, was 4 O) 3.78 19.9 18.1 18.4 19.0 0.64", "In 14 (6 O) 3.82 57 89 89 93 0.73"]}, "run_times": ["r²SCAN ground state, with core levels and field gradients, in VASP, 2 runs (167 to 168 atoms): 730 to 1,088 s each on 16 vCPUs (AMD EPYC).", "LAK ground state, with core levels and field gradients, in VASP (167 atoms): 947 s on 16 vCPUs (Intel Xeon).", "HSE06 ground state, with core levels and field gradients, in VASP (167 atoms): 4,087 s on 16 vCPUs (AMD EPYC)."]}